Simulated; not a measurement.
{"formula": "Ni6AuZnN2", "space_group": "Fm-3m", "property": "magnetic ordering temperature, exchange couplings and magnons", "method": {"name": "r²SCAN linear response, with a classical Monte Carlo", "program": "The DFT code and UppASD 6.0.2"}, "notes": ["The spins are turned slightly, with all the electrons free to relax, and the energy is mapped on E = −Σ J e·e over pairs of unit vectors, so a positive J favours parallel spins.", "The Curie–Weiss temperature is much rougher than an ordering temperature, and can have the wrong sign where couplings compete.", "A coupling's neighbours are the number of such pairs that an atom of its first site has, on average.", "The values leave out spin–orbit coupling."], "caution": "Some of these results are doubtful; see the notes after them.", "structure": {"cell": {"a": 7.528}, "sites": [["Ni", "24d", 0, 0.25, 0.25], ["Au", "4a", 0, 0, 0], ["Zn", "4b", 0.5, 0.5, 0.5], ["N", "8c", 0.25, 0.25, 0.25]], "relaxed_in": "r²SCAN", "starting_structure": "a calculated one, made by putting other elements into a structure from the Materials Project or the Crystallography Open Database and relaxing it with the learned potential PET-OMat"}, "values": {"curie_temperature_K": 5.1, "mean_field_temperature_K": 5.4, "curie_weiss_temperature_K": 5.4, "model_keeps_the_order": true, "magnon_bandwidth_meV": 55, "mean_spins_with_what_they_induce_μB": {"Ni": 0.07}, "chief_couplings": [{"pair": "Ni–Ni", "distance_Å": 2.66, "neighbours": 8, "J_meV": 0.03}, {"pair": "Ni–Ni", "distance_Å": 3.76, "neighbours": 2, "J_meV": 0.1}, {"pair": "Ni–Ni", "distance_Å": 3.76, "neighbours": 4, "J_meV": -0.04}, {"pair": "Ni–Ni", "distance_Å": 4.61, "neighbours": 16, "J_meV": 0.01}, {"pair": "Ni–Ni", "distance_Å": 5.32, "neighbours": 10, "J_meV": 0.05}, {"pair": "Ni–Ni", "distance_Å": 5.32, "neighbours": 2, "J_meV": 0.01}, {"pair": "Ni–Ni", "distance_Å": 5.95, "neighbours": 16, "J_meV": 0.01}, {"pair": "Ni–Ni", "distance_Å": 6.52, "neighbours": 8, "J_meV": -0.02}]}, "ground_state": {"method": "r²SCAN", "program": "dft", "energy_above_hull_meV_per_atom": 4, "magnetic_order": "ferromagnetic", "kind_of_order_is_decided_in_this_method": false}, "notes_on_the_results": {"notes": ["No d or f shell in it has a moment of over 0.25 μB, so the model takes the atoms with the largest moments for its spins. Such moments needn't act as rigid spins, so its temperatures may be far off.", "In this calculation it is a metal.", "All of one atom's couplings add up to: Ni +1.39 meV. The model fades them out between 12 and 24 Å, and each sum is of the faded ones, though the chief couplings are given whole.", "In the model this order is stable against every small turn, so no spiral, canting or other order lies lower.", "Moments this small change their size as they turn, which the model leaves out, so the temperatures may be wrong by a factor of two or more. Couplings that oppose this order cancel 37% of those that favour it. The Monte Carlo's figure is sensitive to errors in that share.", "The magnons are from linear spin-wave theory without anisotropy, and the stiffness D of ħω = Dq² is 309 meV Å². That is an exchange stiffness A of 0.48 pJ/m. But the long waves depend too much on distant couplings for that to be given as a value. The higher magnons would be broadened by the electrons' spin flips. The model holds these small moments at a fixed size, so its magnons may be far off.", "The response is on a k-mesh of 1,024 points, with a smearing of 0.1 eV.", "A metal's distant couplings converge slowly. In our test on 142 metals of up to 16 atoms, by the force theorem, a k-mesh 1.5 times as fine, with the couplings faded out by 36 Å, changed the mean-field temperature by a median 1%. It changed those stiffnesses and magnon speeds that we would give as values by a median 3%, and one in ten by over 14%, and it reversed the order's stability against small turns in 9 of the metals.", "The remaining notes are on the crystal's structure and ground state.", "The magnetic order is undecided, since the lowest states are too close to rank with confidence. DFT often gives a metal weak moments that the real one lacks, so this one's may not be real."]}, "run_times": {"this_property": ["r²SCAN single point (10 atoms, 5×5×5 k-mesh, spin-polarised, light settings): 10 s on 4 vCPUs (AMD EPYC).", "r²SCAN single point with exchange couplings (10 atoms, 1,024 k-points, spin-polarised): 21 min on 8 vCPUs (Intel Xeon).", "UppASD, classical Heisenberg Monte Carlo temperature scan with the model's ground state and spin waves (6 spins and 9,684 couplings per cell, supercells of some thousands of spins): 7.0 min on 4 vCPUs (Intel Xeon).", "Together these used 3.2 vCPU-hours."]}}